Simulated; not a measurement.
{"formula": "Sr2Pt4InBi3", "space_group": "P-4m2", "property": "relaxed structure and formation energy", "method": {"name": "r²SCAN+rVV10", "program": "dft"}, "notes": ["A learned potential took the relaxation's first steps, and DFT finished it. No distortion of lower symmetry was looked for, except any that an order of spins or orbitals brings, so the crystal may be unstable against one.", "The values with spin–orbit coupling rest on a further run, with no atom moved. All the others leave it out. In our tests on four compounds of Pb, formation energies lay 0.12 eV per atom below measured enthalpies on average without the coupling, and 0.03 below with it.", "The hull is built from a list of measured and predicted phases of these elements, in the same method. Most of those were relaxed by a learned potential and then loosely by DFT, which in a few left the potential's cell as it was.", "In our tests the cohesive energies of 22 transition metals missed by 0.4 eV per atom on average, and a compound carries its elements' errors in proportion.", "Without spin–orbit coupling, which lowers free atoms of Tl, Pb, Bi and Po, the cohesive energy is too high.", "The states at the Fermi level are averaged over about 0.1 eV.", "A label such as Pt1 counts that element's sites, in the structure's order.", "The formation energy is relative to fcc Sr (ferromagnetic in r²SCAN+rVV10, unlike the real metal; the moments lower that metal by about 8 meV per Sr atom), fcc Pt, fcc In and rhombohedral Bi.", "Our list of phases has no other structure of this formula, so none was compared."], "values": {"formation_energy_eV_per_atom": -0.636, "energy_above_hull_meV_per_atom": 68, "cohesive_energy_eV_per_atom": 4.5, "band_gap_eV": 0.0, "states_at_fermi_level_per_eV_per_atom": 0.5, "unenhanced_sommerfeld_coefficient_mJ_per_K2_per_mol_of_atoms": 1.19, "density_g_per_cm3": 11.45, "volume_Å3_per_atom": 24.62, "magnetic_order": "none", "formation_energy_with_spin_orbit_eV_per_atom": -0.554, "band_gap_with_spin_orbit_eV": 0.0, "states_at_fermi_level_with_spin_orbit_per_eV_per_atom": 0.51, "dimensions_of_bonding": 3, "is_polar": false, "nearest_neighbours_Å": {"Pt–Bi": 2.7, "Pt–In": 2.74, "Sr–Pt": 3.52}, "neighbours": {"Sr": "8 Pt (4 at 3.52 and 4 at 3.69 Å), 6 Bi (4 at 3.59 and 2 at 3.69 Å) and 2 In at 3.69 Å [1 more Bi at 3.95 Å]", "Pt1 and Pt2": "4 Bi at 2.75 Å, 4 Pt at 3.38 Å and 4 Sr at 3.52 Å", "Pt3": "3 Bi (1 at 2.70 and 2 at 2.74 Å), 2 In at 2.74 Å and 4 Sr at 3.69 Å", "In": "4 Pt at 2.74 Å, 4 Bi at 3.38 Å and 4 Sr at 3.69 Å [distorted cuboctahedron]", "Bi1": "4 Pt at 2.74 Å, 4 In at 3.38 Å and 4 Sr at 3.69 Å", "Bi2": "5 Pt (1 at 2.70 and 4 at 2.75 Å) and 4 Sr at 3.59 Å [1 more Sr at 3.95 Å]"}, "lowest_mixture_of_other_formulas": [{"formula": "SrPtBi", "space_group": "Pnma", "share_of_atoms": 0.6, "formation_energy_eV_per_atom": -0.868, "structure_is_from": "Alexandria"}, {"formula": "Pt3In2", "space_group": "P6_3/mmc", "share_of_atoms": 0.25, "formation_energy_eV_per_atom": -0.566, "structure_is_from": "the Materials Project"}, {"formula": "PtBi2", "space_group": "Pbca", "share_of_atoms": 0.15, "formation_energy_eV_per_atom": -0.274, "structure_is_from": "the Materials Project"}], "energy_above_that_mixture_meV_per_atom": 68}, "structure": {"cell": {"a": 4.773, "c": 10.805}, "sites": [["Sr", "2g", 0, 0.5, 0.2389], ["Pt", "1a", 0, 0, 0], ["Pt", "1b", 0.5, 0.5, 0], ["Pt", "2g", 0, 0.5, 0.6238], ["In", "1c", 0.5, 0.5, 0.5], ["Bi", "1d", 0, 0, 0.5], ["Bi", "2g", 0, 0.5, 0.8735]], "relaxed_in": "r²SCAN+rVV10", "before_relaxation": {"source": "a calculated one from the Alexandria database", "space_group": "P-4m2", "cell": {"a": 4.843, "c": 10.959}, "sites": [["Sr", "2g", 0, 0.5, 0.2365], ["Pt", "1a", 0, 0, 0], ["Pt", "1b", 0.5, 0.5, 0], ["Pt", "2g", 0, 0.5, 0.624], ["In", "1c", 0.5, 0.5, 0.5], ["Bi", "1d", 0, 0, 0.5], ["Bi", "2g", 0, 0.5, 0.8738]]}}, "notes_on_the_results": {"notes": ["No lower state came from starting with parallel or opposed spins."], "on_the_method": {"known_error": "On compounds with a large volume per atom in our tests, it missed measured formation enthalpies by 0.06 eV per atom and volumes by 1.7% on average. Its competing phases and elements may have used any of our builds. Put on one zero, their energies agreed within 0.13 meV per atom in nine of ten, but about one magnetic run in fifty ended in another state."}}, "run_times": {"relaxation_and_ground_state": ["The learned potential PET-MAD, first guess at the structure, which DFT may not use (10 atoms): 12 s on 4 vCPUs (Intel Xeon).", "r²SCAN+rVV10 single point, 7 runs (10 atoms): from 14 s (32 k-points, spin-polarised) to 33 s (384 k-points) on 4 vCPUs (AMD EPYC), summing to 2.5 min.", "r²SCAN+rVV10 single point, 2 runs (20 atoms, 64 k-points, spin-polarised, light settings): 15 to 20 s each on 16 vCPUs (AMD EPYC).", "r²SCAN+rVV10 relaxation (10 atoms, 144 k-points, 4 steps): 11 s on 16 vCPUs (AMD EPYC).", "r²SCAN+rVV10 single point with band energies (10 atoms, 192 k-points, bands at 101 k-points): 9 s on 16 vCPUs (AMD EPYC).", "r²SCAN+rVV10 single point with density of states (10 atoms, 72 k-points, 576-point k-mesh for the density of states): 10 s on 16 vCPUs (AMD EPYC).", "r²SCAN+rVV10+SOC single point with density of states (10 atoms, 72 k-points, 576-point k-mesh for the density of states): 34 s on 16 vCPUs (AMD EPYC).", "Together these used 37 vCPU-minutes."]}}